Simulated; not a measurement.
{"formula": "CsPbI3", "space_group": "Pnma", "property": "relaxed structure and ground state", "method": {"name": "r²SCAN+D3", "program": "dft", "in_general": "The crystal is relaxed with density functional theory in a plane-wave PAW code, using r²SCAN+D3, with spin. That is r²SCAN, a meta-GGA functional, with the D3(BJ) correction for dispersion forces. DFT starts from a learned potential's guess (PET-MAD or PET-OMat) where that lies near the starting structure, and from the starting structure too where the guess goes far. A few collinear magnetic orders are tried wherever a moment survives, and the relaxation keeps the starting symmetry unless such an order lowers it. All this is at 0 K, for perfectly ordered crystals, without zero-point energy, spin–orbit coupling or a Hubbard U. D3 adds an attraction between pairs of atoms, whose strength goes by their elements and their numbers of neighbours. It is used with Becke–Johnson damping and without its three-body term. D4 has one, but its pair terms differ too, since they depend on charges and have other fitted numbers. In the binding between layers, chains or molecules, that difference outweighed the triples in about half of 38 crystals that we compared. For some elements the pairs' strength can change abruptly with the number of neighbours, which put steps of up to 75 meV per atom in the energies of their measured crystals as we scaled the cells. Such steps turned up with Cr, Mn, Fe, Co, Ni, Ge, Mo, Tc, Ru, Pd, In, Sn, W, Re, Tl and Pb, though seldom with some of them.", "caveats": ["Spin–orbit coupling, which is left out, may narrow this gap. In our tests on 186 insulators with lead, pooled over methods from PBE and r²SCAN to hybrids and G₀W₀, it took 0.3 eV off the gap in the median, and up to 1.4.", "Two forms have this group. This is the yellow one, and the black perovskite is calculated apart."]}, "notes": ["The dispersion term of r²SCAN+D3 can change abruptly with an atom's number of neighbours. As we scaled measured crystals' cells, this put steps of up to 6 meV per atom in the energies of some with Pb. We didn't check this crystal or its elements' references for such a step. One could make its cell and energy wrong."], "structure": {"cell": {"a": 10.519, "b": 4.807, "c": 17.833}, "sites": [["Cs", "4c", 0.0831, 0.25, 0.1717], ["Pb", "4c", 0.339, 0.25, 0.9392], ["I", "4c", 0.2007, 0.25, 0.7866], ["I", "4c", 0.3378, 0.25, 0.5022], ["I", "4c", 0.4683, 0.25, 0.1133]], "relaxed_in": "r²SCAN+D3", "starting_structure": "a measured one from the Crystallography Open Database", "before_relaxation": {"space_group": "Pnma", "cell": {"a": 10.45, "b": 4.796, "c": 17.76}, "sites": [["Cs", "4c", 0.0843, 0.25, 0.1709], ["Pb", "4c", 0.3397, 0.25, 0.938], ["I", "4c", 0.2009, 0.25, 0.7872], ["I", "4c", 0.3367, 0.25, 0.5016], ["I", "4c", 0.4681, 0.25, 0.1145]]}}, "values": {"volume_Å3_per_atom": 45.08, "density_g_per_cm3": 5.31, "formation_energy_eV_per_atom": -1.204, "band_gap_eV": 2.87, "least_direct_gap_eV": 2.91, "magnetic_order": "none"}, "measured": ["Measured at 295 K: a = 10.450 Å, b = 4.796 Å and c = 17.760 Å (Straus et al., Journal of the American Chemical Society, 2019; COD 4127358). The relaxed volume is 1.3% larger. In the measured cell, the relaxed fractional coordinates put every atom within 0.03 Å of its measured place."], "notes_on_the_results": {"notes": ["Relaxed CsPbI₃: space group Pnma, 20 atoms in the primitive cell, 45.08 Å³ per atom, 5.31 g/cm³", "Neighbours: Cs has 9 I at 3.89 to 4.18 Å. Pb has 6 I at 3.09 to 3.39 Å [PbI₆ octahedron, angles 85 to 96°]. I1 has 1 Pb at 3.09 Å and 4 Cs (2 at 3.89 and 2 at 3.90 Å). I2 has 2 Pb at 3.24 Å (96° apart) and 3 Cs (2 at 3.95 and 1 at 4.04 Å). I3 has 3 Pb (2 at 3.28 and 1 at 3.39 Å) and 2 Cs at 4.02 and 4.18 Å.", "Formation energy: −1.204 eV per atom, from bcc Cs (space group Im-3m), fcc Pb (space group Fm-3m) and solid I₂ (space group Cmce).", "Magnetism: no moments survive from a start with parallel spins.", "Band gap (r²SCAN+D3): 2.87 eV, indirect, from a point near k = (0, 0.17, 0) to the zone-boundary point k = (0.5, 0, 0.5). The least direct gap is 2.91 eV, at a point near k = (0.39, 0, 0). Spin–orbit coupling, which is left out, may narrow this gap. In our tests on 186 insulators with lead, pooled over methods from PBE and r²SCAN to hybrids and G₀W₀, it took 0.3 eV off the gap in the median, and up to 1.4. Here k is in the reciprocal axes of the conventional cell."]}, "run_times": {"this_calculation": ["r²SCAN+D3 single point (20 atoms, 12 k-points, spin-polarised): 63 s on 4 vCPUs (AMD EPYC).", "r²SCAN+D3 relaxation, 2 runs (20 atoms): 12 s (12 k-points, 6 steps) and 18 s (48 k-points, 2 steps) on 16 vCPUs.", "r²SCAN+D3 single point with band energies, 3 runs (20 atoms, 12 k-points): from 13 s (bands at 14 k-points) to 26 s (bands at 24 k-points) on 16 vCPUs, summing to 64 s.", "s-dftd3, D3 dispersion energies at several volumes (20 atoms): 2 s on 4 vCPUs (AMD EPYC).", "Together these used 29 vCPU-minutes."]}}